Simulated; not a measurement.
{"formula": "TaWTe4", "space_group": "Pmn2_1", "property": "one free layer's structure and bands, and the energy to peel it off the crystal", "method": {"name": "r²SCAN+rVV10", "program": "dft", "known_error": "In our tests its exfoliation energies lay within the wide scatter of measurements for three crystals and 35% under the one measurement for a fourth, and of gapless layers only graphene has been compared, whose work function it put 0.3 eV too low."}, "notes": ["Energies are for each Å² that the layer has in the crystal.", "The layer is polar, so its work functions are for its lower face and then its upper one, by the heights in its structure.", "The layer's values leave out spin–orbit coupling.", "The shortest contact between the crystal's layers is Te–Te.", "The layer was relaxed with about 14 Å of vacuum between its images, keeping its symmetry, and wasn't tested for distortions or unstable vibrations. Its cell is converged to about 0.3% by its stress, with any steps made between relaxations in fixed cells.", "The space group and the ground state are the bulk crystal's, as are the sizes of the errors in the later notes, though their warnings about the method hold for the layer too."], "values": {"exfoliation_energy_meV_per_Å2": 23.6, "exfoliation_energy_meV_per_atom": 90, "exfoliation_energy_without_relaxing_the_layer_meV_per_Å2": 28.7, "layer_band_gap_eV": 0.0, "layer_states_at_fermi_level_per_eV_per_atom": 0.24, "layer_work_function_eV": [4.94, 4.95], "layer_step_in_vacuum_level_eV": 0.01, "layer_magnetic_order": "none", "layer_thickness_between_outermost_nuclei_Å": 4.27, "layer_strain_when_freed_percent": {"least": -5.4, "greatest": 0.2}, "layer_spacing_in_the_crystal_Å": 6.82, "shortest_contact_between_layers_Å": 3.77}, "structure": {"free_layer": {"layer_group_in_its_standard_setting": "pm11", "cell": {"a": 3.347, "b": 6.497, "gamma": 90.0}, "columns": ["element", "x", "y", "height_Å"], "atoms": [["Ta", 0.0, 0.1246, 0.055], ["W", 0.5, 0.4855, -0.095], ["Te", 0.0, 0.3805, -2.137], ["Te", 0.5, 0.8669, -1.591], ["Te", 0.0, 0.7331, 1.499], ["Te", 0.5, 0.2429, 2.137]], "relaxed_in": "r²SCAN+rVV10"}, "bulk_crystal": {"cell": {"a": 3.54, "b": 6.484, "c": 13.645}, "sites": [["Ta", "2a", 0, 0.0615, 0], ["W", "2a", 0, 0.5813, 0.4868], ["Te", "2a", 0, 0.193, 0.3905], ["Te", "2a", 0, 0.3256, 0.8417], ["Te", "2a", 0, 0.6623, 0.0961], ["Te", "2a", 0, 0.8358, 0.6471]], "relaxed_in": "r²SCAN+rVV10", "starting_structure": "a calculated one, made by putting other elements into a structure from the Materials Project or the Crystallography Open Database and relaxing it with the learned potential PET-OMat"}}, "ground_state": {"method": "r²SCAN+rVV10", "program": "dft", "energy_above_hull_meV_per_atom": 9, "magnetic_order": "none"}, "run_times": {"this_property": ["r²SCAN+rVV10 single point, 9 runs: from 17 s (6 atoms, 144 k-points, spin-polarised, cell with vacuum) to 64 s (12 atoms, 720 k-points) on 16 vCPUs, summing to 6.1 min.", "r²SCAN+rVV10 single point, 2 runs (6 atoms, cell with vacuum): 21 s (144 k-points) and 30 s (153 k-points) on 4 vCPUs.", "r²SCAN+rVV10 relaxation in a fixed cell, 8 runs (6 atoms, 144 k-points, cell with vacuum): from 9 s (5 steps) to 30 s (6 steps) on 16 vCPUs, summing to 2.5 min.", "r²SCAN+rVV10 single point with band energies (6 atoms, 153 k-points, bands at 172 k-points, cell with vacuum): 16 s on 16 vCPUs (AMD EPYC).", "Together these used 2.4 vCPU-hours."]}}